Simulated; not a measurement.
{"formula": "La2Rh4ZnAs3", "space_group": "P-4m2", "property": "orbital make-up of the electronic states", "method": {"name": "r²SCAN, with Löwdin's projections of the states", "program": "our DFT code", "known_error": "In our tests on 61 crystals, our DFT code and VASP agreed within 0.05 eV on a centre and 1 point on a share nine times in ten, but another choice of orbitals often changes a share by 10 to 60% of itself, and typically moves a centre by 0.1 eV, or by 0.3 for an early metal's d and 0.7 for a metal's p."}, "notes": ["Our DFT code projects the states on free atoms' orbitals, made orthogonal by Löwdin's method, and our own script averages over energy, so counts and shares are approximate.", "A shell's centre is the mean energy of the middle 80% of its filled states, over all its element's atoms, and its marks are the means around their 10% and 90% points. Its count includes its share of the bonds, so a formally empty shell has one too.", "In our tests against measurement (in arXiv:1505.05245 and arXiv:2007.11150), r²SCAN put the d states of Zn and Cd 1.6 to 3.2 eV too high.", "Energies are from the Fermi level, and states are counted down to −12 eV, or −17 for La 5d, Zn 3d, As 4s and As 4p. A shell may have gaps between its marks, so its centre is a mean and needn't be a level. Weight in a distant band can pull a mark far out, and the centre too.", "Densities of states are of both spins, and are converged to about 5%, except beside narrow peaks and in dips. Those at the Fermi level are averaged over about 0.1 eV, so beside a steep edge they take in its tail.", "The rest of the states lies in shells that aren't named, such as most elements' outer s, or in no orbital, as between the atoms. Most metals' empty p shells aren't projected on, so their neighbours' counts and shares take in part of that weight.", "The d shell of La is wide enough to take in part of the neighbours' states, so its weight in the filled states and at the Fermi level can be too high.", "The f shell of La is empty in the free atom, so its count is mixed in from other states, and its weight in the filled states and at the Fermi level depends much on the projection."], "structure": {"cell": {"a": 4.244, "c": 10.202}, "sites": [["La", "2g", 0, 0.5, 0.2541], ["Rh", "1a", 0, 0, 0], ["Rh", "1b", 0.5, 0.5, 0], ["Rh", "2g", 0, 0.5, 0.6267], ["Zn", "1c", 0.5, 0.5, 0.5], ["As", "1d", 0, 0, 0.5], ["As", "2g", 0, 0.5, 0.865]], "relaxed_in": "r²SCAN", "starting_structure": "a calculated one from the Alexandria database"}, "values": {"filled_shells": {"La 5d": {"electrons_per_atom": 2.2, "centre_eV": -2.85, "lower_mark_eV": null, "upper_mark_eV": -0.5}, "La 4f": {"electrons_per_atom": 0.2, "centre_eV": -2.01, "lower_mark_eV": -5.0, "upper_mark_eV": -0.3}, "Rh 4d": {"electrons_per_atom": 8.4, "centre_eV": -2.84, "lower_mark_eV": -5.1, "upper_mark_eV": -1.2}, "Zn 3d": {"electrons_per_atom": 9.9, "centre_eV": -7.62, "lower_mark_eV": -7.7, "upper_mark_eV": -7.2}, "As 4s": {"electrons_per_atom": 1.5, "centre_eV": -12.03, "lower_mark_eV": -12.4, "upper_mark_eV": -8.0}, "As 4p": {"electrons_per_atom": 3.5, "centre_eV": -4.31, "lower_mark_eV": -6.0, "upper_mark_eV": -1.1}}, "states_at_the_fermi_level_per_eV_per_atom": 0.53, "mean_states_per_eV_per_atom_in_ranges_from_the_fermi_level": {"−1.5 to 0 eV": 0.54, "−0.3 to 0 eV": 0.42, "0 to 0.3 eV": 0.82, "0 to 1.5 eV": 0.49}, "shares_at_the_fermi_level_percent": {"Rh 4d": 50, "La 5d": 21, "As 4p": 17, "La 4f": 3, "As 4s": 1, "the rest": 8}, "states_at_the_fermi_level_per_eV_per_atom_of_its_element": {"La 5d": 0.56, "La 4f": 0.076, "Rh 4d": 0.65, "Zn 3d": 0.012, "As 4s": 0.017, "As 4p": 0.3}}, "ground_state": {"method": "r²SCAN", "program": "our DFT code", "energy_above_hull_meV_per_atom": 27, "magnetic_order": "none"}, "notes_on_the_results": {"notes": ["Part of La 5d lies far down, among the s bands, which pull its lower mark down to −8.2 eV, so that isn't given as a value.", "Within 1.5 eV of the Fermi level the density of states, per eV and atom and averaged over about 0.1 eV, is highest (0.96) at +0.20 eV. It stays above half of that from −0.08 to +0.53 eV. Within 1.5 eV of the Fermi level it is lowest (0.32) at +1.25 eV."]}, "run_times": {"this_property": ["Our DFT code, r²SCAN single point with density of states (10 atoms, 324 k-points, 1,792-point k-mesh for the density of states): 38 s on 16 vCPUs (AMD EPYC)."]}}